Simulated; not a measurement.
{"formula": "Cu2MnIn", "space_group": "Fm-3m", "property": "relaxed structure and ground state", "method": {"name": "LDA", "program": "dft", "in_general": "The crystal is relaxed with density functional theory in a plane-wave PAW code, using LDA, the local density approximation, with spin. DFT starts from a learned potential's guess (PET-MAD or PET-OMat) where that lies near the starting structure, and from the starting structure too where the guess goes far. A few collinear magnetic orders are tried wherever a moment survives, and the relaxation keeps the starting symmetry unless such an order lowers it. All this is at 0 K, for perfectly ordered crystals, without zero-point energy, spin–orbit coupling, a Hubbard U or long-range dispersion forces.", "caveats": ["Its PAW files were made for PBE, and in tests two programs' LDA formation energies typically differed by 0.01 eV per atom, and by 0.02 in oxides."]}, "structure": {"cell": {"a": 6}, "sites": [["Cu", "8c", 0.25, 0.25, 0.25], ["Mn", "4a", 0, 0, 0], ["In", "4b", 0.5, 0.5, 0.5]], "relaxed_in": "LDA", "starting_structure": "a measured one from the Crystallography Open Database", "before_relaxation": {"space_group": "Fm-3m", "cell": {"a": 6.187}, "sites": [["Cu", "8c", 0.25, 0.25, 0.25], ["Mn", "4a", 0, 0, 0], ["In", "4b", 0.5, 0.5, 0.5]]}}, "values": {"volume_Å3_per_atom": 13.5, "density_g_per_cm3": 9.13, "formation_energy_eV_per_atom": 0.187, "band_gap_eV": 0.0, "magnetic_order": "ferromagnetic", "net_spin_moment_μB_per_formula_unit": 3.49, "largest_atomic_spin_moment_μB": 3.3}, "measured": ["Measured at an unlisted temperature: a = 6.187 Å (Physica Status Solidi, Sectio A: Applied Research 3, 959, 1970; COD 1524976). The relaxed volume is 8.8% smaller."], "notes_on_the_results": {"notes": ["Relaxed Cu₂MnIn: space group Fm-3m, 4 atoms in the primitive cell, 13.50 Å³ per atom, 9.13 g/cm³", "Neighbours: Cu has 4 In at 2.60 Å, 4 Mn at 2.60 Å and 6 Cu at 3.00 Å. Mn has 8 Cu at 2.60 Å and 6 In at 3.00 Å. In has 8 Cu at 2.60 Å and 6 Mn at 3.00 Å.", "Formation energy: 0.187 eV per atom, from fcc Cu (space group Fm-3m), α-Mn (space group I-43m) and tetragonal In (space group I4/mmm).", "Magnetism: ferromagnetic, with a net moment of 3.49 μB per formula unit (μ₀M = 0.752 T). The moments within atomic spheres, whose radii are about 0.4 of each atom's shortest bond and so grow with it, are Cu 0.04, Mn 3.30 μB.", "This is the lowest state found from five collinear starts. On the structure relaxed from parallel spins, rougher runs with fewer k-points give the states these energies in meV per Mn, by the share of Mn–Mn pairs that are opposed: parallel, 0; 1/3 at 4.24 Å and 1/3 at 6.00 Å, +61; 2/3 at 4.24 Å and none at 6.00 Å, +107; half at 4.24 Å and all at 6.00 Å, +177. With each relaxed and with the full k-points, the best other state of short period lies 85 meV per Mn higher. An order that turns over less often, as with two layers up and two down, or unevenly, as with one spin in four, lies closer to parallel spins, at +61 meV per Mn in the rougher runs, but isn't counted as the best other state. The list leaves out further states, from +187 up.", "Band gap (LDA): none, so it is a metal. The density of states at the Fermi level, averaged over about 0.1 eV, is 0.33 per eV per atom. Its spin polarisation is 1%, in favour of the minority spin."]}, "run_times": {"this_calculation": ["LDA single point, 8 runs (spin-polarised): from 4 s (4 atoms, 6×6×6 k-mesh) to 17 s (16 atoms, 216 k-points, light settings) on 4 vCPUs (AMD EPYC), summing to 78 s.", "LDA relaxation, 3 runs (spin-polarised): from 6 s (4 atoms, 9×9×9 k-mesh, 5 steps) to 15 s (8 atoms, 392 k-points, 5 steps) on 4 vCPUs (AMD EPYC), summing to 35 s.", "LDA single point with band energies (4 atoms, 16×16×16 k-mesh, bands at 145 k-points, spin-polarised): 7 s on 4 vCPUs (AMD EPYC).", "Together these used 8.0 vCPU-minutes."]}}